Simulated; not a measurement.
{"formula": "SrSe", "space_group": "Fm-3m", "property": "point defect", "of": {"defect": "Br on Se's site"}, "method": {"name": "HSE06 supercell at one k-point, with the atoms held where r²SCAN+rVV10 left them after a search in PBEsol, and corrected for its size", "program": "VASP 6.6.1, with our DFT code for the band gap and the permittivities, and pydefect 0.10.1 for the correction"}, "notes": ["Charges from +1 to −1 were calculated, in a supercell of 54 atoms whose images lie 13.2 Å apart. There, at one mean-value k-point, away from Γ, VASP relaxed nine defect structures with PBEsol, and then, with r²SCAN+rVV10, the best at each charge that the defect held. A relaxation stops, often at its first step in the second functional, once it is predicted to gain under 4 meV more in the first or 8 meV in the second, and that gain is counted. One that runs out of steps may have up to 50 meV left. The size correction (after Kumagai and Oba) uses a static permittivity of 10.2.", "Only the nearest neighbours are listed, so longer bonds may be left out.", "The remaining notes are on the crystal's structure and ground state.", "The gap in r²SCAN+rVV10 is typically 20 to 30% too narrow, by our tests."], "caution": "Some of these results are doubtful; see the notes after them.", "structure": {"cell": {"a": 6.243}, "sites": [["Sr", "4a", 0, 0, 0], ["Se", "4b", 0.5, 0.5, 0.5]], "relaxed_in": "r²SCAN+rVV10", "starting_structure": "a measured one from the Crystallography Open Database"}, "values": {"host_band_gap_eV": 3.06, "stable_charges": [1, 0], "further_charges_may_be_stable": true, "transition_levels": [{"charges": "+1/0", "above_valence_band_eV": 3.02, "below_conduction_band_eV": 0.05, "kind": "shallow donor"}]}, "ground_state": {"method": "r²SCAN+rVV10", "program": "our DFT code", "energy_above_hull_meV_per_atom": 0, "magnetic_order": "none"}, "notes_on_the_results": {"notes": ["VASP then ran HSE06 on two of the defect's structures and on the perfect cell, with the atoms held. Those are the states that were stable in r²SCAN or might become so, and the hybrid hasn't tested any other charge. The valence-band top is the perfect cell's highest level, moved by r²SCAN's step from its k-point to the true top, and the gap of 3.1 eV is HSE06's by our DFT code.", "As the Fermi level rises through the gap, the defect's charge goes from +1 to 0. (+1/0) is shallow: no deeper state of its electron was found, and a hydrogen-like model with a calculated band mass of 0.39 free-electron masses binds it by roughly 0.05 eV. No negative state was found to be stable in the gap.", "Counting from the valence-band top, the study from r²SCAN+rVV10's energies, in the same gap, has (+1/0) shallow, about 0.05 eV from the conduction-band bottom by a hydrogen-like model.", "At a charge of +1, it has 6 Sr at 3.24 Å, where Se had 6 Sr at 3.12 Å.", "In HSE06 some of the charge is in a band at a charge of 0, so that state is left out.", "At a charge of −1 the extra electrons spread widely from each of the search's usual starting structures that settled in PBEsol, whose conduction band lies too low. So three distorted starting structures were relaxed again at a k-point where that band lies 0.27 eV higher. None gave a settled structure with those electrons localised in the gap. A DX centre isn't ruled out.", "These further numbers aren't settled. A state at a charge of 0 isn't counted, since some of the charge is in a band. If it is counted, then by HSE06's own states, at +1 and 0, (+1/0) lies 0.15 eV inside the conduction band. The energy of so spread an electron depends on the cell. At its one k-point, the perfect crystal's lowest empty level lies 0.41 eV above the conduction-band bottom, and the electron gains up to 0.08 eV by exchange with itself.", "A shallow level's depth isn't the hybrid's own, since the model takes its mass and permittivity from the study in r²SCAN. HSE06 often makes so wide a gap too narrow, by a few tenths of an eV or, in the widest, by over 2 eV, so levels may lie further from one edge or both than is given, and one just inside the true gap may be missed."], "on_the_method": {"known_error": "Twenty donors' levels were 0.13 eV from measured ones on average, but the eight deeper than 0.1 eV were 0.3 off and the worst 1.2."}}, "run_times": {"this_property": ["Our DFT code, r²SCAN single point, 2 runs (2 atoms): 4 s (5×5×5 k-mesh) and 5 s (9×9×9 k-mesh) on 4 vCPUs (AMD EPYC).", "Our DFT code, r²SCAN single point with band energies, 2 runs (2 atoms, 5×5×5 k-mesh): 3 s (bands at 6 k-points) and 5 s (bands at 46 k-points) on 4 vCPUs (AMD EPYC).", "Our DFT code, HSE06 single point with band energies (2 atoms, 5×5×5 k-mesh, bands at 1 k-point): 9 s on 16 vCPUs (Intel Xeon).", "Our DFT code, r²SCAN single point with band energies (2 atoms, 7×7×7 k-mesh, bands at 4 k-points): 6 s on 4 vCPUs (Intel Xeon).", "Our DFT code, r²SCAN DFPT Γ-point phonons, permittivity and Born charges with their ground state (2 atoms, 5×5×5 k-mesh, further k-points of its own for the field's response): 25 s on 4 vCPUs (Intel Xeon).", "pydefect, finite-size charge corrections, 9 runs: 2 to 4 s each on 4 vCPUs (AMD EPYC), summing to 20 s.", "Its runs, timed or not, include those on the perfect crystal, and the semilocal search for the defect's structures."]}}